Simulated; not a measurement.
{"formula": "RbMoBr3Cl3", "space_group": "Cm", "property": "refractive index and optical absorption", "method": {"name": "r²SCAN+U+rVV10 by independent particles, moved to HSE06's gap, without excitons, local fields, phonons or spin–orbit coupling", "program": "dft", "known_error": "We have no test on magnets, and in our tests on 54 other crystals with direct gaps over 1.2 eV, it missed the refractive index measured below the gap by 3% on average."}, "notes": ["In a magnet one shift for all transitions is crude, and those within an ion's own shell, which colour many such crystals, are missing.", "The onsets share the error of HSE06's gap. In our one test on a magnet of a 4d or 5d metal HSE06's gap was about 2 eV wider than the measured one, and in 44 magnetic insulators of 3d metals it missed by 0.7 eV on average.", "Coordinates of k are in the reciprocal axes of the conventional cell.", "The remaining notes are on the crystal's structure and ground state.", "r²SCAN+U+rVV10 can choose the wrong magnetic order, or give one to a crystal that really has none.", "With a U, an order of the d orbitals can distort a crystal far more than it really does."], "caution": "The crystal's structure or ground state is in some doubt; see the notes after the results.", "values": {"refractive_index_at_long_wavelengths": 2.35, "electronic_permittivity": 5.54, "refractive_index_at_589_nm": 2.28, "refractive_index_at_589_nm_by_polarisation": {"at 18° from a": 1.88, "along b": 2.3, "at 62° from c": 2.62}, "birefringence_at_long_wavelengths": 0.356, "birefringence_at_589_nm": 0.744, "abbe_number": null, "onset_of_direct_absorption_at_1_per_μm_eV": 1.21, "onset_above_band_gap_eV": 0.0, "onset_of_direct_absorption_at_10_per_μm_eV": 1.44, "direct_absorption_at_589_nm_per_μm": 15, "efficiency_of_an_ideal_solar_cell_0.5_μm_thick_by_direct_absorption_percent": 33.0}, "structure": {"cell": {"a": 11.352, "b": 7.501, "c": 8.204, "beta": 133.51}, "sites": [["Rb", "2a", 0, 0, 0], ["Mo", "2a", 0.4801, 0, 0.7017], ["Br", "2a", 0.4527, 0, 0.3803], ["Br", "4b", 0.2631, 0.2397, 0.5108], ["Cl", "2a", 0.4906, 0, 0.9937], ["Cl", "4b", 0.1833, 0.2772, 0.885]], "relaxed_in": "r²SCAN+U+rVV10 (U = 2.7 eV on Mo)", "starting_structure": "a calculated one, made by putting other elements into a structure from the Materials Project or the Crystallography Open Database and relaxing it with the learned potential PET-OMat"}, "ground_state": {"method": "r²SCAN+U+rVV10", "program": "dft", "energy_above_hull_meV_per_atom": 127, "magnetic_order": "ferromagnetic", "kind_of_order_is_decided_in_this_method": false}, "notes_on_the_results": {"notes": ["Every transition is moved up by 0.53 eV, which makes the least direct gap 1.21 eV, as in HSE06. That is also its band gap.", "The transition across r²SCAN+U+rVV10's least direct gap, at the zone-boundary point k = (0.5, 0.5, 0), is weak: its Kane energy 2|p|²/m is 0.12 eV, as a mean over polarisations. No transition at that point up to 3.0 eV higher has a mean Kane energy of 1 eV.", "Some polarisation reaches 1 per μm at 1.21 eV, and at 1.40 eV all of them do, a spread of 0.19 eV. The first polarisation lies at 7° from a and the last at 55° from c, 85° apart.", "Up to 8 eV, the mean ε₂, smoothed by 0.1 eV, has peaks of 3.9 at 1.7 eV, 3.6 at 2.2 eV, 3.8 at 5.4 eV and 2.9 at 6.9 eV.", "Light of 589 nm lies above the direct gap, so the index there is the real part of a complex one, which we haven't tested and which can change fast with the wavelength. The mean index doesn't rise from 656 nm to 486, where it is 2.18 and 1.98, so it has no Abbe number.", "Sunlight (AM1.5G) offers 39.6 mA/cm² above the band gap of 1.21 eV, of which a film 500 nm thick on a mirror, with no reflection at its front, absorbs 39.3. With only the radiative loss of a perfect absorber with that gap, a film's efficiency would be 33.0%.", "The remaining notes are on the crystal's structure and ground state.", "The crystal's relaxation moved far from the starting structure.", "The crystal's relaxation began in space group R3m with 8 atoms in the primitive cell, and didn't keep that symmetry.", "The magnetic order is undecided, since the lowest states are too close to rank with confidence.", "The gap depends on the order: in r²SCAN+U+rVV10 and on the same k-points, another state, with opposed spins and no net moment, has a gap that is 0.14 eV wider.", "The gap in r²SCAN+U+rVV10 may be too narrow, but a U on Mo or W can also open a gap in a crystal that is really a metal."]}, "run_times": {"this_property": ["HSE06 single point with band energies (8 atoms, 3×3×3 k-mesh, bands at 6 k-points, spin-polarised): 49 s on 16 vCPUs (AMD EPYC).", "r²SCAN+U+rVV10 single point with independent-particle optics (8 atoms, 192 k-points, 96-point k-mesh for the optics, 83 bands, k·p interpolation between the k-points, spin-polarised): 85 s on 16 vCPUs (Intel Xeon).", "r²SCAN+U+rVV10 single point with independent-particle optics (8 atoms, 192 k-points, 1 k-point for the optics, 19 empty bands, spin-polarised): 60 s on 16 vCPUs (AMD EPYC).", "Together these used 52 vCPU-minutes."]}}